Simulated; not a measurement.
{"formula": "PbAlRuO6", "space_group": "P-31c", "property": "relaxed structure and formation energy", "method": {"name": "r²SCAN", "program": "dft", "known_error": "On oxides and halides in our tests, it missed measured formation enthalpies by 0.07 eV per atom and volumes by 1% on average. Its competing phases and elements may have used any of our builds. Put on one zero, their energies agreed within 0.13 meV per atom in nine of ten, but about one magnetic run in fifty ended in another state."}, "notes": ["A learned potential took the relaxation's first steps, and DFT finished it. No distortion of lower symmetry was looked for, except any that an order of spins or orbitals brings, so the crystal may be unstable against one.", "The values with spin–orbit coupling rest on a further run, with no atom moved and the spins started along c. All the others leave it out. In our tests on four compounds of Pb, formation energies lay 0.12 eV per atom below measured enthalpies on average without the coupling, and 0.03 below with it.", "The hull is built from a list of measured and predicted phases of these elements, in the same method. Most of those were relaxed by a learned potential and then loosely by DFT, which in a few left the potential's cell as it was.", "In our tests the cohesive energies of 22 transition metals missed by 0.4 eV per atom on average, and a compound carries its elements' errors in proportion.", "Without spin–orbit coupling, which lowers free atoms of Tl, Pb, Bi and Po, the cohesive energy is too high.", "The formation energy is relative to fcc Pb, fcc Al, hcp Ru and O₂ molecules.", "Our list of phases has no other structure of this formula, so none was compared.", "A non-collinear magnetic order, of which none was calculated, may be lower.", "Its gap is called direct or indirect in the zone of the magnetic cell, which is twice as large as the crystal's primitive cell and folds its bands.", "The magnetic orders were compared without spin–orbit coupling, which is strong on Ru, and can change which is lowest.", "r²SCAN can choose the wrong magnetic order, or give one to a crystal that really has none."], "caution": "Some of these results are doubtful; see the notes after them.", "structure": {"cell": {"a": 5.019, "c": 9.168}, "sites": [["Pb", "2b", 0, 0, 0], ["Al", "2c", "1/3", "2/3", 0.25], ["Ru", "2d", "2/3", "1/3", 0.25], ["O", "12i", 0.0071, 0.365, 0.137]], "relaxed_in": "r²SCAN", "before_relaxation": {"source": "a calculated one from the Alexandria database", "space_group": "P-31c", "cell": {"a": 5.096, "c": 9.615}, "sites": [["Pb", "2b", 0, 0, 0], ["Al", "2c", "1/3", "2/3", 0.25], ["Ru", "2d", "2/3", "1/3", 0.25], ["O", "12i", 0.0048, 0.3749, 0.1403]]}}, "values": {"formation_energy_eV_per_atom": -1.654, "energy_above_hull_meV_per_atom": 15, "cohesive_energy_eV_per_atom": 4.96, "band_gap_eV": 0.69, "gap_is_direct": false, "least_direct_gap_eV": 0.73, "density_g_per_cm3": 7.16, "volume_Å3_per_atom": 11.11, "magnetic_order": "antiferromagnetic", "kind_of_order_is_decided_in_this_method": true, "net_moment_μB_per_formula_unit": 0.0, "formation_energy_with_spin_orbit_eV_per_atom": -1.624, "band_gap_with_spin_orbit_eV": 0.69, "dimensions_of_bonding": 3, "is_polar": false, "nearest_neighbours_Å": {"Al–O": 1.89, "Ru–O": 1.94, "Pb–O": 2.21}, "neighbours": {"Pb": "6 O at 2.21 Å [PbO₆ octahedron]", "Al": "6 O at 1.89 Å [AlO₆ octahedron, angles 83 to 93°]", "Ru": "6 O at 1.94 Å [RuO₆ octahedron, angles 80 to 94°]", "O": "1 Al at 1.89 Å, 1 Ru at 1.94 Å (Al–O–Ru 99°) and 1 Pb at 2.21 Å"}, "shortest_distances_of_other_pairs_Å": {"Al–Ru": 2.9, "Pb–Al": 3.69, "Pb–Ru": 3.69}, "lowest_mixture_of_other_formulas": [{"formula": "Pb3Ru4O13", "space_group": "Pmma", "share_of_atoms": 0.556, "formation_energy_eV_per_atom": -1.2, "structure_is_by_analogy": true}, {"formula": "Al2O3", "space_group": "R-3c", "share_of_atoms": 0.278, "formation_energy_eV_per_atom": -3.308, "structure_is_from": "the Materials Project"}, {"formula": "O2", "space_group": "C2/m", "share_of_atoms": 0.083, "formation_energy_eV_per_atom": -0.028, "structure_is_from": "the Materials Project"}, {"formula": "PbO2", "space_group": "P4_2/mnm", "share_of_atoms": 0.083, "formation_energy_eV_per_atom": -0.964, "structure_is_from": "the Materials Project"}], "energy_above_that_mixture_meV_per_atom": 15}, "notes_on_the_results": {"notes": ["Through its 6 O, Pb shares corners with 6 Al and 6 Ru. Through its 6 O, Al shares edges with 3 Ru, and corners with 6 Pb. Through its 6 O, Ru shares edges with 3 Al, and corners with 6 Pb.", "Spin–orbit coupling changes the gap by at most a third, and on average narrows the direct gaps by under a third of the least one, so the bands are taken not to be inverted by it. Its band edges weren't searched for again with spin–orbit coupling, so its gap with that may be too wide.", "Without a U, the gap in r²SCAN of a compound with moments on an open d shell can be several times too narrow."]}, "run_times": {"relaxation_and_ground_state": ["The learned potential PET-MAD, first guess at the structure, which DFT may not use (18 atoms): 10 s on 4 vCPUs (AMD EPYC).", "r²SCAN single point, 2 runs (18 atoms): 12 s (48 k-points, spin-polarised) and 21 s (196 k-points, light settings) on 4 vCPUs (Intel Xeon).", "r²SCAN single point, 11 runs (spin-polarised): from 6 s (18 atoms, 196 k-points, light settings) to 46 s (72 atoms, 48 k-points, light settings) on 16 vCPUs (Intel Xeon), summing to 4.4 min.", "r²SCAN relaxation, 2 runs (spin-polarised): 26 s (18 atoms, 256 k-points, 6 steps) and 51 s (36 atoms, 54 k-points, 5 steps) on 16 vCPUs (Intel Xeon).", "r²SCAN single point with band energies, 4 runs (36 atoms, spin-polarised): from 24 s (45 k-points, bands at 15 k-points) to 2.0 min (90 k-points, bands at 136 k-points) on 16 vCPUs (Intel Xeon), summing to 4.0 min.", "r²SCAN+SOC single point with band energies (36 atoms, 45 k-points, bands at 15 k-points): 2.0 min on 16 vCPUs (Intel Xeon).", "Together these used 3.2 vCPU-hours."]}}